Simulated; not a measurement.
{"property": "adsorption energy", "adsorbate": "Hhfac", "adsorbate_name": "hexafluoroacetylacetone (enol)", "adsorbate_formula": "C5H2F6O2", "surface": "bare θ-TaN(0001), ending in Ta", "definition": "The energy of the slab with one adsorbate, less those of the relaxed clean slab and the free adsorbate, so that a negative one means binding. It has no zero-point, thermal or spin–orbit term.", "method": "Plane-wave PAW DFT, with a dipole correction and Gaussian smearing of 0.2 eV, extrapolated to none. r²SCAN+rVV10 relaxed the slabs at a cutoff of 570 eV with a shifted 2×2 mesh, and their energies are single points with a shifted 3×3 mesh. rev-vdW-DF2 and vdW-DF2 each relaxed the lowest structure and its references again, with no search of its own (so a looser form may be lower in it) and with the slab scaled to its own lattice, at 510 eV (570 for vdW-DF2). The free adsorbate is in a box, at Γ with 0.01 eV of smearing, relaxed from a conformer that the learned potential OrbMol chose. The DFT code's cutoffs are the middle of a smooth edge, and its single points have its search for lower electronic states. The slab's runs have no spin.", "slab": "The slab was cut from the bulk crystal, with 7 atomic layers, and Ta outermost on both sides. The lowest 3 are held at the bulk's places. Its cell has 48 Ta and 36 N, and one adsorbate on one side, which is 1.12 per nm².", "search": "The learned potential PET-MAD with D3 and another learned potential proposed poses from 240 starts and 48 further moves. DFT took a few steps in 12 trials, and went on to relax 3. The search was for the whole molecule, and didn't look for its reactions, whose products may lie much lower. Starts were put in contact, so a barrier may lie between the gas and a structure here.", "known_errors": "Against 5 measured energies of small molecules on RuO₂, IrO₂ and TiN, r²SCAN+rVV10 failed our check. It missed them by 0.47 eV on average (41% of their mean), mostly binding too strongly. The other methods' errors in the energies were 31% in rev-vdW-DF2, 17% in vdW-DF2 and 36% in RPBE. None of those adsorbates had F. Against the RPA on its own structures, on Cu, Ru, Mo and TiN, r²SCAN+rVV10 bound molecules more strongly by 0.42 eV on average (44%, in 38 cases), and atoms and radicals by 0.45 eV (12%, in 17). rev-vdW-DF2 did so by 21% and 13%. In 70 random cases, two searches that were at least as thorough as this one differed by over 0.05 eV in five (by up to 1.2 eV, or about 50%), and in a sixth only one of them found a minimum with the molecule whole. So a lower structure is missed in a few per cent or more. In 25 cases, 1.3 to 2 times the area moved the energy by 0.02 eV on average (1%), and 0.19 at most. On ten metallic faces two more held layers moved CO's and O's energies by 0.06 eV on average (2%), and by 0.13 at most.", "notes": ["θ-TaN has the structure of WC, and isn't the usual hexagonal phase, ε. Barrier films are mostly cubic or amorphous.", "The energies here count from a higher, metastable form."], "adsorption_energy_eV": {"r²SCAN+rVV10": -4.94, "rev-vdW-DF2": -4.23, "vdW-DF2": -3.29}, "agreement": "The 3 functionals agree on the sign. They span 1.65 eV, or 33% of r²SCAN+rVV10's value.", "lower_product_from_another_start": {"about": "So in r²SCAN+rVV10 the whole adsorbate is at best metastable. The barrier to this wasn't calculated and may be high, and other products may lie lower.", "binding": "It is split into C5HF6O2 (bonded to the surface's Ta) and H (bonded to the surface's Ta). Within the adsorbate 1 O–H bond opened.", "energy_from_the_same_zero_eV": {"r²SCAN+rVV10": -7.35, "rev-vdW-DF2": -6.4, "vdW-DF2": -5.42}}, "log10_of_the_desorption_rate_per_s": {"about": "Only an estimate, which takes the binding energy for the barrier. Its prefactor of 1e16 per second is assumed, and could be off by two or three powers of ten. Each 0.1 eV of error in the energy is about another, and r²SCAN+rVV10 mostly binds too strongly, so the true rate is probably higher, and may lie outside the range. A reaction may come first.", "150 °C": {"r²SCAN+rVV10": -43, "range_over_the_functionals": [-43, -23]}, "300 °C": {"r²SCAN+rVV10": -27, "range_over_the_functionals": [-27, -13]}}, "in_r²SCAN+rVV10": {"geometry": {"about": "A bond here is a distance within 0.4 Å of the sum of two covalent radii, or 0.3 Å with H.", "binding": "2 of its C are each bonded to 1 Ta of the surface; 1 of its O is bonded to 3 Ta of the surface; 1 of its O is bonded to 2 Ta of the surface; 1 of its C is bonded to 2 Ta of the surface.", "bonds_to_the_surface": {"adsorbate C (which had bonds to 2 C and 1 O) to surface Ta (which had 3 N among its neighbours)": {"ang": [2.15, 2.2], "bond_index_ICOBI": [0.54, 0.55]}, "adsorbate O (which had bonds to 1 C) to surface Ta (which had 3 N among its neighbours)": {"ang": [2.11, 2.15, 2.31], "bond_index_ICOBI": [0.46, 0.43, 0.25]}, "adsorbate O (which had bonds to 1 C and 1 H) to surface Ta (which had 3 N among its neighbours)": {"ang": [2.27, 2.41], "bond_index_ICOBI": [0.3, 0.23]}, "adsorbate C (which had bonds to 2 C and 1 H) to surface Ta (which had 3 N among its neighbours)": {"ang": [2.46, 2.49], "bond_index_ICOBI": [0.31, 0.29]}}, "height_of_its_lowest_O_over_the_outermost_Ta_ang": 1.36, "its_most_changed_bonds_free_and_adsorbed_ang": {"C–O": [[1.233, 1.459], [1.307, 1.485]], "C–C": [[1.363, 1.49], [1.541, 1.49], [1.428, 1.478], [1.518, 1.503]], "O–H": [[1.011, 0.978]]}, "largest_move_in_the_slab_but_for_H_ang": {"Ta": 0.11}, "shortest_distance_to_its_periodic_images_ang": 4.67}, "parts_of_the_energy_eV": {"straining_the_slab": 0.24, "straining_the_adsorbate": 4.79, "between_its_periodic_images_without_the_slab": -0.02, "joining_the_two_in_those_shapes": -9.95}, "rVV10's_term_within_the_whole_eV": -0.84, "bader_charges_e": {"net_on_the_adsorbate's_atoms": -2.11, "at_its_closest_bonds_before_and_after": {"adsorbate C (which had bonds to 2 C and 1 O)": [1.0, 0.16], "adsorbate O (which had bonds to 1 C)": [-1.15, -1.19], "adsorbate C (which had bonds to 2 C and 1 H)": [0.01, -0.36], "adsorbate O (which had bonds to 1 C and 1 H)": [-1.16, -1.21]}}, "dipole_of_the_free_adsorbate_debye": 0.79, "work_function_clean_and_covered_eV": [5.23, 4.96], "d_band_centre_of_the_clean_site_from_the_fermi_level_eV": {"Ta": 1.42}, "other_relaxed_structures": [{"binding": "2 of its O are each bonded to 1 Ta of the surface; 2 of its C are each bonded to 1 Ta of the surface; 1 of its C is bonded to 2 Ta of the surface; 1 of its F is bonded to 1 Ta of the surface. Within the adsorbate 1 O–H bond opened and 1 O–H bond formed.", "closest_bonds": ["adsorbate O (which had bonds to 1 C and 1 H) to surface Ta (which had 3 N among its neighbours), 2.00 Å", "adsorbate C (which had bonds to 2 C and 1 O) to surface Ta (which had 3 N among its neighbours), 2.23 Å"], "energy_from_the_same_zero_eV": -4.15}], "structure": {"about": "In Å, from the slab's nearest atom, with z along the outward normal.", "cell_ang": [[10.15, 0.0, 0.0], [-5.075, 8.79, 0.0], [0.0, 0.0, 30.0]], "adsorbate": ["O 0.75 1.43 1.36", "C 2.01 1.30 2.08", "C 2.57 -0.06 2.00", "C 1.87 -1.37 2.04", "O 0.40 -1.33 1.80", "C 2.10 -2.23 3.25", "F 1.34 -1.78 4.29", "F 3.37 -2.21 3.63", "F 1.73 -3.51 3.06", "C 1.97 2.03 3.38", "F 1.60 3.31 3.24", "F 1.08 1.47 4.24", "F 3.17 1.99 3.97", "H 3.49 -0.10 2.59", "H -0.13 -1.12 2.60"], "nearest_atoms_of_the_slab": ["Ta 0.00 0.00 0.00", "Ta 2.64 1.47 0.04", "Ta 0.07 2.95 0.00", "Ta 2.72 -1.49 0.01", "Ta 0.05 -2.93 0.03", "N 0.92 1.47 -1.45", "Ta 5.20 0.01 -0.03", "N 0.91 -1.47 -1.44", "Ta 2.62 -4.41 -0.01", "Ta -2.51 -1.47 -0.04", "Ta -2.50 1.47 -0.02", "Ta 2.62 4.43 -0.01", "N 3.47 0.02 -1.47"]}}, "as_the_other_functionals_relaxed_it": {"rev-vdW-DF2": {"lattice_longer_by_percent": 0.3, "bond_from_its_C_to_Ta_ang": 2.17}, "vdW-DF2": {"lattice_longer_by_percent": 2.7, "binding": "2 of its O are each bonded to 2 Ta of the surface; 2 of its C are each bonded to 1 Ta of the surface; 1 of its C is bonded to 2 Ta of the surface.", "bond_from_its_O_to_Ta_ang": 2.14}}, "orbital_levels_from_the_vacuum_eV": {"about": "An empty level within 1.2 eV of the vacuum is left out.", "r²SCAN+rVV10": {"free_adsorbate": {"highest_filled": -7.6, "lowest_empty": -3.84}}}, "runs_below": "They are those on the slab with its adsorbate, and any that ran out of memory. The references' had like inputs, and are left out with their warnings. The first steps were stopped after six on purpose, which the DFT code can call a failure.", "run_times": ["relaxations with a learned potential, and not DFT (99 atoms): 58 s on one shared H100.", "search for poses with the learned potential PET-MAD-S 1.6.0 and D3 (99 atoms): 1,125 s on 16 vCPUs (AMD EPYC).", "r²SCAN+rVV10 first steps from several poses in the DFT code, 4 runs (99 atoms): 644 to 3,358 s each on 8 vCPUs (AMD EPYC, Intel Xeon).", "r²SCAN+rVV10 relaxation, 2 runs (99 atoms): 673 to 1,066 s each on 8 vCPUs (Intel Xeon).", "run in the DFT code that needed more memory, 2 runs: 762 to 881 s each on 8 vCPUs (AMD EPYC).", "r²SCAN+rVV10 single point (99 atoms): 594 s on 16 vCPUs (AMD EPYC).", "r²SCAN+rVV10 single point, 2 runs (99 atoms): 701 to 1,125 s each on 8 vCPUs (AMD EPYC, Intel Xeon).", "rev-vdW-DF2 relaxation, 2 runs (99 atoms): 255 to 942 s each on 8 vCPUs (AMD EPYC, Intel Xeon).", "rev-vdW-DF2 single point, 2 runs (99 atoms): 162 to 209 s each on 8 vCPUs (AMD EPYC).", "vdW-DF2 relaxation, 2 runs (99 atoms): 495 to 1,129 s each on 8 vCPUs (AMD EPYC, Intel Xeon).", "vdW-DF2 single point, 2 runs (99 atoms): 207 to 222 s each on 8 vCPUs (AMD EPYC)."]}